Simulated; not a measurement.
{"series": "The step along [1-11] on MoSi₂(110)", "what_changes": "the terraces' width", "about": "These values are gathered from the members' own records, and the series may have further members that aren't given here. A pair of members is compared in the methods that have both. The methods disagree on it if two put it in opposite orders, each by more than any stated margin, and it's otherwise too close to tell if one is within that margin. Signs are counted likewise. A percentage is null where the mean size is within the margin. Agreement between methods doesn't show that they're right.", "quantities": [{"quantity": "the step's energy, in meV/Å, with its lowest ending and the chemical potentials midway", "methods_and_checks": ["Single points in VASP on PBEsol's structures, each stretched to the method's own bulk lattice, at 0 K and with no reconstruction. The slabs are about 18 Å thick, with 0.3 eV of smearing. The method missed our check against 13 measured step energies: r²SCAN+rVV10 was within 20% on Cu, Ag, Pt and Pb, but far off on TiN(111) and Nb(110). Its dipoles were 28% and 76% under two measured ones."], "members": [{"member": "5.9 Å, on (2 1 -1)", "r²SCAN+rVV10": 115.0, "PBEsol": 124.4, "RPBE": 88.8, "LDA": 126.5}, {"member": "9.8 Å, on (3 2 -1)", "r²SCAN+rVV10": 110.9, "PBEsol": 121.8, "RPBE": 85.9, "LDA": 123.4}, {"member": "13.7 Å, on (4 3 -1)", "r²SCAN+rVV10": 112.0, "PBEsol": 123.5, "RPBE": 87.2, "LDA": 125.5}], "agreement": {"margin": 3.0, "all methods": {"on_each_member's_sign": {"agree": 3, "disagree": 0}, "on_each_pair's_order": {"agree": 0, "disagree": 0, "too_close_to_tell": 3}}, "PBEsol against r²SCAN+rVV10": {"on_each_member's_sign": {"agree": 3, "disagree": 0}, "on_each_pair's_order": {"agree": 0, "disagree": 0, "too_close_to_tell": 3}, "mean_difference": 10.6, "mean_absolute_difference_as_percent_of_the_mean_size": 9.4, "mean_absolute_difference_in_changes_between_members_as_percent_of_their_mean_size": null}, "RPBE against r²SCAN+rVV10": {"on_each_member's_sign": {"agree": 3, "disagree": 0}, "on_each_pair's_order": {"agree": 0, "disagree": 0, "too_close_to_tell": 3}, "mean_difference": -25.3, "mean_absolute_difference_as_percent_of_the_mean_size": 22.5, "mean_absolute_difference_in_changes_between_members_as_percent_of_their_mean_size": null}, "LDA against r²SCAN+rVV10": {"on_each_member's_sign": {"agree": 3, "disagree": 0}, "on_each_pair's_order": {"agree": 1, "disagree": 0, "too_close_to_tell": 2}, "mean_difference": 12.5, "mean_absolute_difference_as_percent_of_the_mean_size": 11.1, "mean_absolute_difference_in_changes_between_members_as_percent_of_their_mean_size": null}}}, {"quantity": "the step's dipole, in debye for each period, with its lowest ending and the chemical potentials midway", "methods_and_checks": ["Single points in VASP on PBEsol's structures, each stretched to the method's own bulk lattice, at 0 K and with no reconstruction. The slabs are about 18 Å thick, with 0.3 eV of smearing. The method missed our check against 13 measured step energies: r²SCAN+rVV10 was within 20% on Cu, Ag, Pt and Pb, but far off on TiN(111) and Nb(110). Its dipoles were 28% and 76% under two measured ones."], "members": [{"member": "5.9 Å, on (2 1 -1)", "r²SCAN+rVV10": -0.292, "PBEsol": -0.209, "RPBE": -0.254, "LDA": -0.194}, {"member": "9.8 Å, on (3 2 -1)", "r²SCAN+rVV10": -0.214, "PBEsol": -0.143, "RPBE": -0.188, "LDA": -0.13}, {"member": "13.7 Å, on (4 3 -1)", "r²SCAN+rVV10": -0.208, "PBEsol": -0.14, "RPBE": -0.184, "LDA": -0.128}], "agreement": {"margin": 0.02, "all methods": {"on_each_member's_sign": {"agree": 3, "disagree": 0}, "on_each_pair's_order": {"agree": 2, "disagree": 0, "too_close_to_tell": 1}}, "PBEsol against r²SCAN+rVV10": {"on_each_member's_sign": {"agree": 3, "disagree": 0}, "on_each_pair's_order": {"agree": 2, "disagree": 0, "too_close_to_tell": 1}, "mean_difference": 0.074, "mean_absolute_difference_as_percent_of_the_mean_size": 31.1, "mean_absolute_difference_in_changes_between_members_as_percent_of_their_mean_size": 17.9}, "RPBE against r²SCAN+rVV10": {"on_each_member's_sign": {"agree": 3, "disagree": 0}, "on_each_pair's_order": {"agree": 2, "disagree": 0, "too_close_to_tell": 1}, "mean_difference": 0.0293, "mean_absolute_difference_as_percent_of_the_mean_size": 12.3, "mean_absolute_difference_in_changes_between_members_as_percent_of_their_mean_size": 16.7}, "LDA against r²SCAN+rVV10": {"on_each_member's_sign": {"agree": 3, "disagree": 0}, "on_each_pair's_order": {"agree": 2, "disagree": 0, "too_close_to_tell": 1}, "mean_difference": 0.0873, "mean_absolute_difference_as_percent_of_the_mean_size": 36.7, "mean_absolute_difference_in_changes_between_members_as_percent_of_their_mean_size": 21.4}}}]}